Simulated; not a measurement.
{"formula": "CrMo2S4", "space_group": "C2/c", "property": "magnetocrystalline anisotropy and orbital moments", "method": {"name": "r²SCAN with spin–orbit coupling, in the projected form, by second variation, summed by tetrahedra, without the spins' canting", "program": "dft", "known_error": "On 20 ferromagnetic metals in our tests, given their measured structures and orders, it had the measured easy direction for 16 and the anisotropy constant within a factor of two for 10, but another order can reverse its sign. r²SCAN has no unique form for spins that can tilt. On 60 random magnets with small cells, in the DFT code but with smearing, older PAW data and coarser k-meshes, the spin–orbit part in its multicollinear form, which we trust less, differed from the projected form's by a median of 21%, and had the other sign for 6."}, "notes": ["The anisotropy is for 0 K, and includes the dipolar energy. We haven't tested the orbital moments against measurements.", "The remaining notes are on the crystal's structure and ground state.", "A measured crystal that otherwise matches it is reported with a distortion to a lower symmetry, which the calculated one lacks.", "r²SCAN can give a metal moments that are too large, or that the real one lacks, and can choose the wrong order."], "caution": "The crystal's structure or ground state is in some doubt; see the notes after the results.", "values": {"anisotropy_constant_MJ_per_m3": 0.18, "anisotropy_energy_meV_per_magnetic_atom": 0.13, "easy_axis": "[1 −0.05 0.04]", "hard_axis": "[0.39 −0.02 1]", "direction_is_clear_of_the_k_point_error": true, "orbital_moments_μB": {"spins along [1 −0.05 0.04]": {"Cr2": -0.012, "Cr1": -0.008, "Mo1": -0.006, "Mo2": -0.002}, "spins along [0.02 1 0.01]": {"Cr2": -0.004, "Cr1": -0.003, "Mo1": -0.003, "Mo2": -0.004}}}, "structure": {"cell": {"a": 11.921, "b": 6.555, "c": 13.018, "beta": 113.76}, "sites": [["Cr", "4e", 0, 0.1235, 0.25], ["Cr", "4e", 0, 0.6318, 0.25], ["Mo", "8f", 0.1532, 0.1491, 0.5064], ["Mo", "8f", 0.1604, 0.3983, 0.0077], ["S", "8f", 0.0039, 0.1302, 0.606], ["S", "8f", 0.0111, 0.3824, 0.1133], ["S", "8f", 0.2167, 0.1279, 0.3545], ["S", "8f", 0.2338, 0.3777, 0.8655]], "relaxed_in": "r²SCAN", "starting_structure": "a measured one from the Crystallography Open Database"}, "ground_state": {"method": "r²SCAN", "program": "dft", "energy_above_hull_meV_per_atom": 15, "magnetic_order": "antiferromagnetic", "kind_of_order_is_decided_in_this_method": false}, "notes_on_the_results": {"notes": ["In the calculated order, spins are opposed in all of the Cr1–Cr2 pairs at 3.22 Å and in none at 3.33 Å. An element's sites are numbered as they come in the structure. The real crystal's pattern can be another.", "Spin–orbit coupling is added to the collinear state by second variation. In r²SCAN the spin moments within atomic spheres are Cr2 ±3.22, Cr1 ±3.12, Mo1 ±0.21, Mo2 ±0.12, S2 ±0.04 μB.", "The easiest direction is [1 −0.05 0.04]. Spins along [0.02 1 0.01] cost 0.128 meV per magnetic atom more, and along [0.39 −0.02 1], the hardest, 0.206. The barrier between the first two is K = 0.176 MJ/m³, to within about 0.003 from the k-points and how they are summed. The order has less symmetry than the crystal, and this is for the domain whose spins are reversed by the shortest step along [110] and kept by that along [1 −1 0].", "In meV per magnetic atom, the energy along [0.02 1 0.01] less that along [1 −0.05 0.04] is made of +0.109 from spin–orbit coupling in second variation with smearing, +0.005 from removing the smearing and +0.014 from the dipolar fields between the atoms (without a sample's shape). Half the change in each element's spin–orbit energy is Cr +0.089, Mo +0.030, S −0.009. That splits what two elements cause together equally between them, and would add up to the first part if second order were exact.", "Orbital moments are means over a site's atoms, projected on orthogonalised (Löwdin) atomic orbitals, in second variation, and positive where parallel to the atom's spin.", "The dipolar part is summed over the spin density of the run without spin–orbit coupling. It leaves out each atom's field on itself, taking an atom to be all the points that lie nearest to it.", "In its projected form, r²SCAN sees the spin density only along the direction that is being tested, so a tilt of the spins away from that direction has no exchange field. Symmetry lets the spins cant when they lie along some of these directions. The projected form leaves out the energy of that canting, which can exceed the whole anisotropy, and reverse its sign.", "The finest k-mesh has 432 points. The directions' energies are summed on it by tetrahedra, which have no smearing but converge more slowly with the k-mesh. The density, the spin and orbital moments and the elements' shares have a Gaussian smearing of 0.1 eV. The PAW data and the cutoff, of 528 eV, are the defaults of the DFT code.", "The remaining notes are on the crystal's structure and ground state.", "The crystal's relaxation began in space group Cc with 28 atoms in the primitive cell, and ended within 0.03 Å of the higher symmetry of space group C2/c.", "The ground state's bands, in r²SCAN, touch or overlap only slightly, and that functional can close a real gap."]}, "run_times": {"this_property": ["r²SCAN single point (56 atoms, 54 k-points, spin-polarised): 53 s on 16 vCPUs (Intel Xeon).", "NumPy and SciPy, dipolar sum over the spin density: 17 s on 16 vCPUs (Intel Xeon).", "r²SCAN single point with force-theorem magnetic anisotropy, continued from the converged state (56 atoms, 54 k-points, 432-point k-mesh for the non-self-consistent bands, spin-polarised): 41 min on 16 vCPUs (Intel Xeon).", "Together these used 11 vCPU-hours."]}}